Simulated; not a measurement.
{"formula": "RbBaCoH6", "space_group": "F-43m", "property": "spin–orbit splittings at the band edges", "method": {"name": "r²SCAN with spin–orbit coupling", "program": "dft", "known_error": "In our tests on 11 semiconductors with no atom heavier than tellurium, r²SCAN's split-off energies were typically 5% under the measured ones (in Carrier and Wei, arXiv:cond-mat/0403409), while its gaps are usually too narrow, and its spin splittings have had only one test against measurement (Sakano et al., arXiv:1205.3005)."}, "notes": ["The bands, and so the gap, were made self-consistent with spin–orbit coupling, with no atom moved.", "The remaining notes are on the crystal's structure and ground state.", "The gap in r²SCAN is typically 20 to 30% too narrow, by our tests."], "structure": {"cell": {"a": 7.959}, "sites": [["Rb", "4a", 0, 0, 0], ["Ba", "4b", 0.5, 0.5, 0.5], ["Co", "4c", 0.25, 0.25, 0.25], ["H", "24g", 0.0549, 0.25, 0.25]], "relaxed_in": "r²SCAN", "starting_structure": "a calculated one, made by putting other elements into a structure from the Materials Project or the Crystallography Open Database and relaxing it with the learned potential PET-OMat"}, "values": {"r²SCAN_gap_without_the_coupling_eV": 2.28, "r²SCAN_gap_with_the_coupling_eV": 2.23, "valence_top_at": "Γ", "conduction_bottom_at": "X", "valence_split_off_energy_eV": 0.083, "valence_spin_splitting_meV": 0, "valence_spin_splitting_coefficient_α_eV_Å": "under 0.05", "conduction_spin_splitting_meV": 0, "conduction_spin_splitting_coefficient_α_eV_Å": "under 0.05"}, "ground_state": {"method": "r²SCAN", "program": "dft", "energy_above_hull_meV_per_atom": 0, "magnetic_order": "none"}, "notes_on_the_results": {"notes": ["Without the coupling, the valence edge at Γ is a threefold level. With it, the edge there is twofold, counting spins, and a fourfold level lies 83 meV lower, which is the split-off energy. The coupling has the reverse of its sign in p orbitals, so papers often give this energy a minus sign.", "Without the coupling, the conduction edge isn't a threefold level that lies clear of the other bands, so it gets no split-off energy.", "Spins at the valence edge: the band's two branches lie within 1 meV of each other. Near Γ they have no splitting that is linear in k, or one with a coefficient under 0.05 eV Å.", "Spins at the conduction edge: the band's two branches lie within 1 meV of each other. Near X they have no splitting that is linear in k, or one with a coefficient under 0.05 eV Å. The fit gives about 0.016, which is too small to be resolved here."]}, "run_times": {"this_property": ["r²SCAN+SOC single point with band energies (9 atoms, 4×4×4 k-mesh, with a search for the band edges over many further k-points): 10 s on 16 vCPUs (Intel Xeon)."]}}